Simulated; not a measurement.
{"formula": "Fe2Ge3O8", "space_group": "C2/m", "property": "lattice thermal conductivity", "of": {"temperature_K": 300}, "method": {"name": "the phonons' Boltzmann equation with three-phonon, four-phonon and isotope scattering but none by spins, and wave-like tunnelling between branches, on forces from r²SCAN+U", "program": "The DFT code, phono3py 4.13 and FourPhonon 1.3, with our own scripts for the force constants", "known_error": "In our test of r²SCAN near 300 K on 44 crystals that are bonded in three dimensions, it lay typically 13% above single crystals' measured values and 50% above polycrystals', and one in ten was off by a factor of 2. None of those was a metal or a magnet, or held hydrogen."}, "notes": ["The conductivity is a mean over directions, for the perfect lattice as it is at 0 K, whether or not that survives to this temperature.", "The force constants were fitted to the forces in 54 randomly displaced supercells, with Born charges found by perturbation theory with PBEsol+U, on the crystal as relaxed in that, with a U of 3.5 eV on Fe.", "The forces are those of the antiferromagnetic state that was calculated, at 0 K. Heat that the spins carry is left out, and so is their scattering of phonons. That scattering would lower the lattice's part, above all where the spins are disordered. In our test at 300 K, MnF₂, MnO and MnTe, and NiO and Fe₂O₃ with a U, came out at 0.7 to 1.4 times their measured conductivities, but Cr₂O₃ at 3.4 times.", "The strongest bonds set the cubic forces' share, which says little of a loosely held atom.", "The carriers' medians are weighted by the heat that each mode carries, and that of the free path needn't be the product of the other two. These medians follow whichever modes still carry the heat, so more scattering can raise them.", "Branches are counted from the lowest at each wavevector.", "The phonons' mesh has 630 wavevectors, and a listed mode's share of the heat is that of all its equivalent wavevectors together. The modes nearest Γ also stand for the longer waves that the mesh misses, so their shares, and those of the lowest frequencies, depend on the mesh.", "Tunnelling between branches is in the conductivity, and is left out of the shares of the heat and of the medians.", "The crystal is taken as perfectly ordered, and any mixing of its elements on one kind of site, as in a solid solution, would usually lower the conductivity, and greatly if their masses differ widely.", "An element's sites are numbered in the order in which the structure lists them.", "The heat capacity and the diffusivity too are the vibrations' alone.", "Wavevectors q are in the reciprocal axes of the conventional cell.", "The remaining notes are on the crystal's structure and ground state.", "In our tests on oxides, the gap in r²SCAN with a U missed measured ones by 0.5 eV on average, and was about as often too wide as too narrow.", "r²SCAN+U can choose the wrong magnetic order, or give one to a crystal that really has none."], "caution": "Some of these results are doubtful; see the notes after them.", "structure": {"cell": {"a": 10.103, "b": 5.729, "c": 4.903, "beta": 103.5}, "sites": [["Fe", "4i", 0.2861, 0, 0.8776], ["Ge", "2a", 0, 0, 0], ["Ge", "4h", 0, 0.2583, 0.5], ["O", "4i", 0.099, 0, 0.3753], ["O", "4i", 0.3962, 0, 0.593], ["O", "8j", 0.1102, 0.2247, 0.8705]], "relaxed_in": "r²SCAN+U (U = 2.5 eV on Fe)", "starting_structure": "a calculated one from the Alexandria database"}, "values": {"conductivity_W_per_m_K": 14, "conductivity_by_axis_W_per_m_K": {"a": 12, "b": 13, "c": 18}, "principal_conductivities_W_per_m_K": [12, 13, 18], "isotopically_pure_conductivity_W_per_m_K": 14, "conductivity_in_100_nm_grains_W_per_m_K": 7.7, "conductivity_by_axis_within_one_100_nm_grain_W_per_m_K": {"a": 5.8, "b": 8.4, "c": 9.4}, "frequency_below_which_heat_is_carried_in_100_nm_grains_cm-1": {"50%": 92, "90%": 267}, "percent_of_heat_by_the_lowest_three_branches_in_100_nm_grains": 73, "lattice_thermal_diffusivity_mm2_per_s": 5.1, "isochoric_heat_capacity_MJ_per_m3_K": 2.83, "heat_carriers": {"median_free_path_nm": 84, "median_speed_km_per_s": 3.9, "median_lifetime_ps": 17, "percent_of_heat_capacity_that_carries_half_the_heat": 0.61}, "frequency_below_which_heat_is_carried_cm-1": {"50%": 70, "90%": 181}, "percent_of_heat_by_frequency_cm-1": {"0 to 50": 28, "50 to 100": 46, "100 to 150": 13, "150 to 200": 5, "200 to 250": 2, "250 to 300": 2, "over 300": 4}, "percent_of_heat_by_branch": {"1": 25, "2": 32, "3": 28, "4": 2, "5": 1, "6": 1, "7 to 39": 10}, "modes_that_carry_the_most_heat": [{"branch": 3, "at": "q = (0, 0, 1/9)", "equivalent_wavevectors": 2, "frequency_cm-1": 58, "speed_km_per_s": 7.6, "lifetime_ps": 61, "percent_of_heat": 4.4}, {"branch": 3, "at": "q = (1/5, 0, 0)", "equivalent_wavevectors": 2, "frequency_cm-1": 46, "speed_km_per_s": 6.7, "lifetime_ps": 73, "percent_of_heat": 3.4}, {"branch": 1, "at": "q = (0, 0, 1/9)", "equivalent_wavevectors": 2, "frequency_cm-1": 21, "speed_km_per_s": 3.8, "lifetime_ps": 140, "percent_of_heat": 2.5}, {"branch": 3, "at": "q = (0, 1/7, 0)", "equivalent_wavevectors": 2, "frequency_cm-1": 64, "speed_km_per_s": 7.3, "lifetime_ps": 33, "percent_of_heat": 2.5}, {"branch": 3, "at": "q = (1/5, 0, −1/9)", "equivalent_wavevectors": 2, "frequency_cm-1": 66, "speed_km_per_s": 7.5, "lifetime_ps": 36, "percent_of_heat": 2.4}, {"branch": 2, "at": "q = (1/5, 1/7, 0)", "equivalent_wavevectors": 4, "frequency_cm-1": 44, "speed_km_per_s": 4.6, "lifetime_ps": 48, "percent_of_heat": 2.3}, {"branch": 2, "at": "q = (1/5, 0, −1/9)", "equivalent_wavevectors": 2, "frequency_cm-1": 34, "speed_km_per_s": 4.7, "lifetime_ps": 85, "percent_of_heat": 2.2}, {"branch": 3, "at": "q = (1/5, 1/7, −1/9)", "equivalent_wavevectors": 4, "frequency_cm-1": 88, "speed_km_per_s": 7.1, "lifetime_ps": 21, "percent_of_heat": 2.2}], "heat_capacity_weighted_anharmonic_linewidth_percent_of_frequency": 1.6, "cubic_forces_at_classical_thermal_displacements_percent_of_harmonic": 13, "four_phonon_percent_of_heat_carrying_phonons_scattering": 4, "tunnelling_percent_of_conductivity": 3}, "ground_state": {"method": "r²SCAN+U", "program": "dft", "energy_above_hull_meV_per_atom": 36, "magnetic_order": "antiferromagnetic"}, "notes_on_the_results": {"notes": ["Those differ slightly, which adds to the error of any difference between the runs, and can by itself fail a check.", "The direction of the lowest principal value lies 6° from the normal to b and c.", "The conductivity would be 4% higher without four-phonon scattering, and unchanged in the relaxation-time approximation.", "Our own correction for the longest sound waves, which phono3py's mesh samples poorly, gives 16% of the conductivity.", "The grains' walls are taken to scatter every phonon. The conductivity in grains includes 0.42 W/(m K) of tunnelling, which was calculated again with the walls' scattering added to the modes' widths. The values by axis within one grain include tunnelling.", "By the fitted force constants, the lowest optical mode at Γ is 157 cm⁻¹, with 67% of its kinetic energy on Ge (67% on Ge2) and 24% on Fe; and the lowest mode of the waves that double the cell, at the zone-boundary point q = (1, 0, 0), is 53 cm⁻¹, moving the atoms mostly along c, with 51% of its kinetic energy on Ge (35% on Ge2 and 17% on Ge1), 25% on O (11% on O3) and 23% on Fe. A mode can be low because its atoms are heavy, so these shares needn't show which atom is held most loosely.", "A separate calculation of its harmonic spectrum, by frozen waves, found no imaginary mode at its own wavevectors."]}, "run_times": {"this_property": ["Drawing of randomly displaced supercells: 3 s on 4 vCPUs (AMD EPYC).", "r²SCAN+U single point, 56 runs (spin-polarised): from 69 s (78 atoms, 2×2×2 k-mesh) to 18 min (130 atoms, 6 k-points) on 16 vCPUs, summing to 3.9 h.", "r²SCAN+U single point, with its SCF unconverged (130 atoms, 6 k-points, spin-polarised): 35 min on 16 vCPUs (AMD EPYC).", "r²SCAN+U single point (130 atoms, 6 k-points, spin-polarised): 38 min on 32 vCPUs (Intel Xeon).", "r²SCAN+U single point (130 atoms, 2×2×2 k-mesh, spin-polarised): 32 min on 16 vCPUs (AMD EPYC).", "PBEsol+U single point, 2 runs (26 atoms, 32 k-points, spin-polarised): 16 to 20 s each on 4 vCPUs (AMD EPYC).", "PBEsol+U single point (26 atoms, 147 k-points, spin-polarised): 15 s on 16 vCPUs (AMD EPYC).", "PBEsol+U search for the lowest filling of the orbitals (26 atoms, 15 k-points, spin-polarised, light settings): 50 s on 4 vCPUs (AMD EPYC).", "PBEsol+U relaxation (26 atoms, 32 k-points, spin-polarised, 6 steps): 15 s on 16 vCPUs (AMD EPYC).", "PBEsol+U single point with band energies, 3 runs (26 atoms, 147 k-points, spin-polarised): from 21 s (bands at 15 k-points) to 35 s (bands at 87 k-points) on 16 vCPUs, summing to 85 s.", "PBEsol+U DFPT permittivity and Born charges with their ground state (26 atoms, 64 k-points, 128-point k-mesh for the field's response in a reduced basis, spin-polarised): 9.6 min on 16 vCPUs (AMD EPYC).", "phono3py and FourPhonon, phonon Boltzmann transport with three-phonon scattering and randomly sampled four-phonon processes, after a fit of force constants to given forces (13 atoms, 630 three-phonon q-points): 6.3 min on 16 vCPUs (AMD EPYC).", "Together these used 106 vCPU-hours."]}}